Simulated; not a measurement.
{"formula": "Bi2Se3", "space_group": "R-3c", "property": "effective masses", "method": {"name": "r²SCAN+rVV10 without spin–orbit coupling or phonons, as the bare bands' conductivity masses, averaged over each edge's carriers at 300 K", "program": "The DFT code and BoltzTraP2 26.3.1", "known_error": "In our tests on two lead chalcogenides, of whose gaps spin–orbit coupling takes much, masses without it were about four times the measured ones or more."}, "notes": ["A carrier's mass is the harmonic mean over directions.", "The distance to the next band is the least at one k-point, among the states within 0.1 eV of the edge.", "Coordinates of k are in the reciprocal axes of the conventional cell.", "The remaining notes are on the crystal's structure and ground state.", "The ground state's two gaps alone don't show whether spin–orbit coupling has inverted the bands.", "Without spin–orbit coupling, the gap in r²SCAN+rVV10 of a compound of Pb, Bi or Po can be far wider than the real one, as it is in PbTe and Bi₂Te₃.", "With spin–orbit coupling a gap in r²SCAN+rVV10 is usually too narrow, unless the bands are inverted, so it needn't be nearer the real one than the gap without."], "caution": "Some of these results are doubtful; see the notes after them.", "values": {"electron_mass_mₑ": 0.25, "electron_masses_by_direction_mₑ": {"in the ab plane": 0.26, "along c": 0.25}, "electron_density_of_states_mass_mₑ": 1.2, "effective_density_of_conduction_states_at_300_K_per_cm3": 3.4e+19, "conduction_bottom_at": "near k = (0.25, 0.25, 0)", "distance_to_the_next_conduction_band_eV": 0.46, "hole_mass_mₑ": 0.28, "hole_masses_by_direction_mₑ": {"in the ab plane": 0.25, "along c": 0.36}, "hole_density_of_states_mass_mₑ": 0.43, "effective_density_of_valence_states_at_300_K_per_cm3": 7.1e+18, "valence_top_at": "near k = (0, 0.01, 0.53)", "distance_to_the_next_valence_band_eV": 0.15}, "measured": ["Measured on Bi2Se3 (R-3m): electron mass 0.155 m_e.", "Measured on Bi2Se3 (rhombohedral tetradymite, R-3m): electron mass 0.12 m_e (single crystal, in the basal plane, Shubnikov-de Haas oscillations).", "Measured on Bi2Se3 (R-3m): electron mass 0.24 m_e (single crystal, along c, 60 K, photon-energy-dependent ARPES).", "Measured on Bi2Se3 (trigonal, R-3m): electron mass 0.15 m_e (density-of-states).", "Measured on Bi2Se3 (rhombohedral tetradymite type, R-3m): electron mass 0.19 m_e (in the basal plane, ARPES).", "Measured on Bi2Se3 (R-3m): electron mass 0.25 m_e (9e+19 carriers per cm³, along c, high carrier concentration, nonparabolic band, Shubnikov-de Haas).", "Measured on Bi2Se3 (R-3m): electron mass 0.124 m_e (in the basal plane, cyclotron mass, B parallel to c).", "Measured on Bi2Se3 (R-3m): hole mass 0.12 m_e.", "Measured on Bi2Se3 (R-3m): hole mass 0.24 m_e (in the basal plane, magneto-transport).", "Measured on Bi2Se3 (R-3m): hole mass 0.25 m_e (cyclotron mass, B perpendicular to c).", "Measured on Bi2Se3 (R-3m): hole mass 0.25 m_e (1e+19 carriers per cm³, density-of-states, p-type, approximate)."], "structure": {"cell": {"a": 7.387, "c": 19.641}, "sites": [["Bi", "12c", 0, 0, 0.1515], ["Se", "18e", 0.2985, 0, 0.25]], "relaxed_in": "r²SCAN+rVV10", "starting_structure": "a calculated one from the Alexandria database"}, "ground_state": {"method": "r²SCAN+rVV10", "program": "dft", "energy_above_hull_meV_per_atom": 76, "magnetic_order": "none"}, "notes_on_the_results": {"notes": ["Spin–orbit coupling, which is left out, takes much of HSE06's gap, so the real masses may be far from these, and even several times lighter.", "The remaining notes are on the crystal's structure and ground state.", "The crystal lies 76 meV per atom above another structure of this formula, a measured one (COD 9011965) in space group R-3m."]}, "run_times": {"this_property": ["r²SCAN+rVV10 single point with band energies, 6 runs (10 atoms, 108 k-points): from 7 s (bands at 32 k-points) to 29 s (bands at 320 k-points) on 16 vCPUs (AMD EPYC), summing to 97 s.", "r²SCAN+rVV10 single point with band energies (10 atoms, 108 k-points, bands at 2 k-points): 11 s on 4 vCPUs (AMD EPYC).", "BoltzTraP2, band interpolation and Boltzmann transport (10 atoms, 5 bands, 717 irreducible k-points): 20 s on 4 vCPUs (AMD EPYC).", "Together these used 28 vCPU-minutes."]}}